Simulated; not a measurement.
{"formula": "AgCuZnSiTe4", "space_group": "I-4", "property": "point defect", "of": {"defect": "Sr on Ag's site"}, "method": {"name": "HSE06 supercell at one k-point, with the atoms held where r²SCAN+rVV10 left them after a search in PBEsol, and corrected for its size", "program": "VASP 6.6.1, with our DFT code for the band gap and the permittivities, and pydefect 0.10.1 for the correction", "known_error": "Twenty donors' levels were 0.13 eV from measured ones on average, but the eight deeper than 0.1 eV were 0.3 off and the worst 1.2."}, "notes": ["Charges from +1 to −1 were calculated, in a supercell of 48 atoms whose images lie 11.3 Å apart. There, at one mean-value k-point, away from Γ, VASP relaxed twelve defect structures with PBEsol, and then, with r²SCAN+rVV10, the best at each charge that the defect held. A relaxation stops, often at its first step in the second functional, once it is predicted to gain under 4 meV more in the first or 8 meV in the second, and that gain is counted. One that runs out of steps may have up to 50 meV left. The size correction (after Kumagai and Oba) uses a static permittivity of 11.1 to 11.9 by axis, from our DFT code's perturbation theory with r²SCAN. That functional gives this crystal a direct gap of only 0.48 eV, so the permittivity is a rough one, from a coarse k-mesh that avoids the points of high symmetry.", "Only the nearest neighbours are listed, so longer bonds may be left out.", "A shallow level's depth isn't the hybrid's own, since the model takes its mass and permittivity from the study in r²SCAN.", "The remaining notes are on the crystal's structure and ground state.", "The ground state's two gaps alone don't show whether spin–orbit coupling has inverted the bands.", "r²SCAN+rVV10 puts Cu's and Ag's filled d levels too high, so such a compound's gap is typically 0.6 to 1.1 eV too narrow, and can close.", "With spin–orbit coupling a gap in r²SCAN+rVV10 is usually too narrow, unless the bands are inverted, so it needn't be nearer the real one than the gap without."], "caution": "Some of these results are doubtful; see the notes after them.", "values": {"host_band_gap_eV": 0.98, "stable_charges": [1, 0], "transition_levels": [{"charges": "+1/0", "above_valence_band_eV": 0.97, "below_conduction_band_eV": 0.01, "kind": "shallow donor"}]}, "structure": {"cell": {"a": 6.038, "c": 12.176}, "sites": [["Ag", "2a", 0, 0, 0], ["Cu", "2b", 0, 0, 0.5], ["Zn", "2c", 0, 0.5, 0.25], ["Si", "2d", 0, 0.5, 0.75], ["Te", "8g", 0.228, 0.2461, 0.6266]], "relaxed_in": "r²SCAN+rVV10", "starting_structure": "a calculated one from the Open Quantum Materials Database"}, "ground_state": {"method": "r²SCAN+rVV10", "program": "our DFT code", "energy_above_hull_meV_per_atom": 28, "magnetic_order": "none"}, "notes_on_the_results": {"notes": ["VASP then ran HSE06 on three of the defect's structures and on the perfect cell, with the atoms held. Those are the states that were stable in r²SCAN or might become so, and the hybrid hasn't tested any other charge. The valence-band top is the perfect cell's highest level, moved by r²SCAN's step from its k-point to the true top, and the gap of 1.0 eV is HSE06's by our DFT code. These values leave out spin–orbit coupling, which narrows the ground state's gap by 0.17 eV.", "As the Fermi level rises through the gap, the defect's charge goes from +1 to 0. (+1/0) is shallow: no deeper state of its electron was found, and a hydrogen-like model with a calculated band mass of 0.13 free-electron masses binds it by roughly 0.013 eV. No negative state was found to be stable in the gap (though the crossing (+1/−1) lies only 0.24 eV inside the conduction band).", "Counting from the valence-band top, the study from r²SCAN+rVV10's energies, in the same gap, has (+1/0) shallow, about 0.013 eV from the conduction-band bottom by a hydrogen-like model.", "At a charge of +1, it has 4 Te at 3.08 Å, where Ag had 4 Te at 2.72 Å.", "In HSE06 some of the charge is in a band at a charge of 0, so that state is left out.", "At a charge of −1 the extra electrons spread widely from each of the search's usual starting structures that settled in PBEsol, whose conduction band lies too low. So four distorted starting structures were relaxed again at a k-point where that band lies 0.37 eV higher. The lowest structure that kept those electrons localised was relaxed in r²SCAN+rVV10 at the usual k-point, and kept them there too.", "These further numbers aren't settled. A state at a charge of 0 isn't counted, since some of the charge is in a band. If it is counted, then by HSE06's own states, at +1, 0 and −1, (+1/0) lies 0.31 eV inside the conduction band. The energy of so spread an electron depends on the cell. At its one k-point, the perfect crystal's lowest empty level lies 0.53 eV above the conduction-band bottom, and the electron gains up to 0.10 eV by exchange with itself."]}, "run_times": {"this_property": ["Our DFT code, r²SCAN single point, 2 runs (8 atoms): 7 s (4×4×4 k-mesh) and 31 s (200 k-points) on 4 vCPUs (Intel Xeon).", "Our DFT code, r²SCAN single point with band energies, 3 runs (8 atoms): from 6 s (5×5×5 k-mesh, bands at 3 k-points) to 46 s (5×5×5 k-mesh, bands at 97 k-points) on 4 vCPUs, summing to 63 s.", "Our DFT code, HSE06 single point with band energies (8 atoms, 75 k-points, bands at 2 k-points): 2.1 min on 16 vCPUs (AMD EPYC).", "Our DFT code, HSE06 single point (8 atoms, 75 k-points): 58 s on 16 vCPUs (AMD EPYC).", "Our DFT code, r²SCAN DFPT permittivity and Born charges with their ground state (8 atoms, 4×4×4 k-mesh): 3.7 min on 16 vCPUs (AMD EPYC).", "Our DFT code, r²SCAN DFPT Γ-point phonons with their ground state (8 atoms, 4×4×4 k-mesh): 13 min on 16 vCPUs (AMD EPYC).", "pydefect, finite-size charge corrections, 14 runs: 2 to 5 s each on 4 vCPUs (AMD EPYC), summing to 48 s.", "Its runs, timed or not, include those on the perfect crystal, and the semilocal search for the defect's structures."]}}